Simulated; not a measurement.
{"step": "SiHI2* → SiI2* + H*", "face": "C49-TiSi₂(021)", "about": "Part of a network of reactions for the thermal atomic layer deposition of TiSi2 on itself. The slab was cut from the crystal at rev-vdW-DF2's lattice (a = 3.537, b = 13.585, c = 3.572 Å), and is 8.6 Å thick, with its lowest 56% of atoms held and Si outermost. In rev-vdW-DF2 it had the lowest surface energy, by only 0.1%, of 34 endings of 9 low-index faces that aren't polar, each in its smallest cell, at chemical potentials midway between those of the film's equilibria with its two neighbouring solids. In rev-vdW-DF2's tests of this slab with Cl, CO and an adatom, a finer k-mesh than the energies' moved an energy of adsorption by up to 0.010 eV (0.7%), a wider cell (where the site was the same) by 0.01 eV (0.8%), and more held layers by 0.04 eV (3.3%), where the percentages are of those energies' mean size. By rev-vdW-DF2's static energies this ending would take up more Si even at the film's Si-poor limit, so a lone fragment here binds to a face that would probably be partly covered. The solid TiSi2 of a cycle's reactions is the usual form, against which this one's static energy is -0.015 eV an atom in rev-vdW-DF2. The film is taken to be this form of the crystal, though it may grow in another, or be amorphous.", "method": "Plane-wave PAW DFT in our DFT code. rev-vdW-DF2 made the structures and vibrations, from starts that learned potentials proposed, and r²SCAN+rVV10, optB88-vdW and RPBE are single points on those structures. optB88-vdW is close kin to rev-vdW-DF2, so their agreement shows little, and RPBE has no dispersion, so it binds large fragments too weakly. A star marks what is adsorbed. Each fragment is alone in its cell on a clean face, where a film that grows is crowded and rough. Energies are electronic, with no zero-point energy unless they say so. The slab is Ti30Si60, with its lowest 50 atoms held, in a cell of 1.36 nm² by 25 Å, with a dipole correction. Its k-mesh is 2×2 shifted for structures and 3×3 for energies, which are extrapolated from a Gaussian smearing of 0.2 eV. Each energy had a search for lower electronic states. rev-vdW-DF2's also tested for a magnet, and the other methods have spin only where it found one. Wavenumbers are with the slab held still, so by the reduced mass the stretch of a bond to one of its atoms is too low, by up to about half where that atom is much the lighter. Reactants and products are each at their lowest found, and apart, from runs that aren't among those timed here. Atoms count as bonded within 1.22 times the sum of their covalent radii plus 0.1 Å, and hollows of different stacking aren't told apart.", "search": "The learned potential PET-MAD began 18 scans and 40 guesses with the bonds half made, and refined the lowest, which it also tried at 24 other places. Another learned potential climbed from 32 copies of the lowest tops. DFT tried 4 of the lowest paths, and a lower one may exist. Moves between sites and conformers are taken to be faster than the step. One calculator jumped between all these structures, which is the likely cause of any warning on its trajectory's energy.", "known_errors": ["Against 15 barriers of small molecules on Ru, Rh, Ir and NiAl, derived from measurements (three are those of functionals that match molecular beams, one of them RPBE), the mean absolute error was 0.41 eV (46% of the mean size) in rev-vdW-DF2, 0.50 (55%) in r²SCAN+rVV10, 0.35 (39%) in optB88-vdW and 0.16 (18%) in RPBE. On average rev-vdW-DF2 put the 7 from the gas 0.56 eV (77%) too low, the 5 splittings on the surface 0.29 eV (31%) too low and the 3 recombinations 0.28 eV (22%) too high. In rev-vdW-DF2, 29 differences between them of over 0.2 eV (0.87 on average) were 58% off, and 86% had the right sign. So rev-vdW-DF2 missed our pass mark (0.2 eV and 25%, with differences under 50% off and 85% right in sign). RPBE met it. Trends between faces are barely tested. No measured case had a halogen, a precursor or a large ligand, or was on Mo or a silicide.", "A random 162 steps were searched again on PET-MAD alone, about three times as hard and from another seed. In rev-vdW-DF2 its top was over 0.1 eV lower (about 14% of a typical barrier) in 24, and that much higher in 11. Only 10 of the lower ones were converged saddles that lead to the products, and those were at most 0.5 eV lower.", "As a test of the program alone, VASP made r²SCAN+rVV10 single points on the same structures for 1099 steps of smaller fragments without spin. Its barriers differed from our DFT code's by a mean 0.004 eV (0.6% of their mean size), and by at most 0.03."], "outcome": "The top is a saddle that was converged on DFT's forces, with a negative curvature along its mode. DFT relaxations from its two sides gave the structures before and after it. Those could stop at 0.05 eV/Å, so either may be a shelf and no true minimum.", "reaction_energy_eV": {"rev-vdW-DF2": -0.12, "r²SCAN+rVV10": -0.17, "optB88-vdW": -0.13, "RPBE": -0.46, "range": "0.34 eV, 155% of their mean size (0.05 eV without RPBE)", "signs": "agree"}, "in_rev-vdW-DF2": {"apart": {"SiHI2*": "I to 1 Si and 2 Ti; Si to 1 Si and 1 Ti; I to 1 Si and 1 Ti", "H*": "H to 1 Si", "SiI2*": "I to 1 Si and 1 Ti; Si to 1 Si and 1 Ti"}, "along_the_path": {"before": {"eV_against_the_top_on_the_structures_mesh": -0.33, "parting_Si2–H3_Å": 1.56, "bonded": "Si to 1 Si and 1 Ti; H to 1 Ti"}, "top": {"eV_against_the_top_on_the_structures_mesh": 0.0, "parting_Si2–H3_Å": 2.14, "bonded": "Si to 1 Si and 1 Ti; H to 1 Si and 1 Ti"}, "after": {"eV_against_the_top_on_the_structures_mesh": -0.28, "parting_Si2–H3_Å": 2.66, "bonded": "Si to 1 Si and 1 Ti; H to 1 Si and 1 Ti; I to 1 Si and 1 Ti"}}, "at_the_top": {"bonds_to_the_slab_Å": {"Si2–Si(s)": [2.35], "Si2–Ti(s)": [2.6], "H3–Si(s)": [1.68], "H3–Ti(s)": [1.91]}, "own_bonds_Å": {"I1–Si2": 2.5, "Si2–I4": 2.51}, "bader_charge_e": -0.76, "bader_charges_e": {"I1": -0.45, "Si2": 0.64, "H3": -0.54, "I4": -0.42}, "work_function_eV": {"clean": 4.95, "with_it": 5.05}, "d_band_centre_of_the_bonded_atoms_when_clean_eV": 1.01, "largest_move_of_a_slab_atom_Å": 0.28, "wavenumbers_cm-1": "116i 18 28 36 57 73 108 243 329 366 1000 1199", "structure_Å": "I1 0.00 0.00 2.95; Si2 1.54 -1.09 1.31; H3 1.53 0.88 0.48; I4 3.02 -2.53 2.75; Ti(s) 2.19 -0.12 -1.01; Si(s) 0.31 -2.31 -0.28; Si(s) 2.07 2.39 0.01"}}, "doubts": ["Some of these results are doubtful; see the notes after them."], "notes_on_the_results": {"doubts": ["SiHI2* moves an atom of the slab by 1.23 Å, so it doesn't simply lie on the face as that was cut."]}, "run_times": ["a search for a fragment's poses with the learned potential PET-MAD (94 atoms): 778 s on 16 vCPUs (Intel Xeon).", "a search for a step's saddles with the learned potential PET-MAD (94 atoms): 979 s on 16 vCPUs (AMD EPYC).", "rev-vdW-DF2 search for a saddle and its ends in our DFT code, with the learned potential PET-MAD choosing the steps, 2 runs (94 atoms): 373 to 1,650 s each on 16 vCPUs (AMD EPYC, Intel Xeon).", "rev-vdW-DF2 relaxation of a slab in our DFT code (90 atoms): 52 s on 16 vCPUs (Intel Xeon).", "rev-vdW-DF2 single point on a slab in our DFT code, with a search for lower electronic states, 3 runs (90 to 94 atoms): 31 to 763 s each on 16 vCPUs (AMD EPYC, Intel Xeon).", "r²SCAN+rVV10 single point on a slab in our DFT code, with a search for lower electronic states, 2 runs (90 to 94 atoms): 119 to 270 s each on 16 vCPUs (AMD EPYC, Intel Xeon).", "optB88-vdW single point on a slab in our DFT code, with a search for lower electronic states, 2 runs (90 to 94 atoms): 33 to 172 s each on 16 vCPUs (AMD EPYC, Intel Xeon).", "RPBE single point on a slab in our DFT code, with a search for lower electronic states, 2 runs (90 to 94 atoms): 44 to 337 s each on 16 vCPUs (AMD EPYC, Intel Xeon).", "searches for saddles and their ends with a learned potential, and not DFT (94 atoms): 18 s on one shared H100.", "rev-vdW-DF2 force constants of an adsorbate by finite differences in our DFT code (94 atoms): 831 s on 16 vCPUs (Intel Xeon)."]}